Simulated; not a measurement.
{"formula": "CdZn4Te4S", "space_group": "Imm2", "property": "shifts of the vibrations at Γ with pressure", "method": {"name": "harmonic modes at Γ, from force constants by displacements in r²SCAN+rVV10, in cells with 2% less and more volume, with the shape and atoms relaxed", "program": "The DFT code, with our own scripts for the modes and their slopes", "known_error": "In our tests on 14 insulators without moments, half of 62 measured slopes, all under 10 cm⁻¹ per GPa, were met within 0.4, and nine in ten within 1.1."}, "notes": ["A Grüneisen parameter is −d ln ν/d ln V, and a slope is that times the frequency over the bulk modulus, both at zero pressure and 0 K.", "Under 50 cm⁻¹ neither a Grüneisen parameter nor a slope counts as a value, since a small error in the forces can change them much.", "In our tests, two codes' Grüneisen parameters differed by up to 0.15 for lines above 170 cm⁻¹, and mostly by up to 0.4 for those from 90 to 150, and none under 90 was compared. For a line near 90 cm⁻¹ that pressure softens fast, they were −5.9 and −4.4.", "Polar modes are taken at their transverse frequencies.", "The values leave out spin–orbit coupling.", "The remaining notes are on the crystal's structure and ground state.", "The gap in r²SCAN+rVV10 is typically 20 to 30% too narrow, by our tests.", "With spin–orbit coupling a gap in r²SCAN+rVV10 is usually too narrow, so it needn't be nearer the real one than the gap without."], "structure": {"cell": {"a": 4.276, "b": 21.19, "c": 6.039}, "sites": [["Cd", "2a", 0, 0, 0], ["Zn", "4d", 0, 0.2031, 0.0543], ["Zn", "4d", 0, 0.4078, 0.0528], ["Te", "4d", 0, 0.1009, 0.3018], ["Te", "4d", 0, 0.3045, 0.3023], ["S", "2b", 0, 0.5, 0.2638]], "relaxed_in": "r²SCAN+rVV10", "starting_structure": "a calculated one, made by putting other elements into a structure from the Materials Project or the Crystallography Open Database and relaxing it with the learned potential PET-OMat"}, "values": {"highest_mode_slope_cm-1_per_GPa": 8.9, "highest_mode_gruneisen_parameter": 1.58, "least_gruneisen_parameter_of_modes_from_50_cm-1": -1.4, "modes": [{"frequency_cm-1": 42, "symmetry": "A2", "allowed_in": "Raman", "gruneisen_parameter": null, "slope_cm-1_per_GPa": null, "kinetic_energy_and_motion": "Te 64%, Zn 36%"}, {"frequency_cm-1": 45, "symmetry": "B1", "allowed_in": "Raman and infrared", "gruneisen_parameter": null, "slope_cm-1_per_GPa": null, "kinetic_energy_and_motion": "Cd 37%, Te 34%, Zn 22%"}, {"frequency_cm-1": 55, "symmetry": "B1", "allowed_in": "Raman and infrared", "gruneisen_parameter": -1.2, "slope_cm-1_per_GPa": -1.2, "kinetic_energy_and_motion": "Cd 37%, Te 34%, Zn 25%"}, {"frequency_cm-1": 55, "symmetry": "A2", "allowed_in": "Raman", "gruneisen_parameter": -1.4, "slope_cm-1_per_GPa": -1.5, "kinetic_energy_and_motion": "Te 55%, Zn 45%"}, {"frequency_cm-1": 62, "symmetry": "B2", "allowed_in": "Raman and infrared", "gruneisen_parameter": -0.1, "slope_cm-1_per_GPa": -0.1, "kinetic_energy_and_motion": "Te 51%, Zn 36%"}, {"frequency_cm-1": 62, "symmetry": "A1", "allowed_in": "Raman and infrared", "gruneisen_parameter": 0.2, "slope_cm-1_per_GPa": 0.3, "kinetic_energy_and_motion": "Te 38%, Cd 35%, Zn 24%"}, {"frequency_cm-1": 69, "symmetry": "B2", "allowed_in": "Raman and infrared", "gruneisen_parameter": -0.3, "slope_cm-1_per_GPa": -0.4, "kinetic_energy_and_motion": "Te 35%, Zn 33%, Cd 30%"}, {"frequency_cm-1": 72, "symmetry": "A1", "allowed_in": "Raman and infrared", "gruneisen_parameter": -0.3, "slope_cm-1_per_GPa": -0.4, "kinetic_energy_and_motion": "Te 51%, Zn 47%"}, {"frequency_cm-1": 104, "symmetry": "A1", "allowed_in": "Raman and infrared", "gruneisen_parameter": 1.1, "slope_cm-1_per_GPa": 2.1, "kinetic_energy_and_motion": "Te 65%, Zn 32%"}, {"frequency_cm-1": 112, "symmetry": "B2", "allowed_in": "Raman and infrared", "gruneisen_parameter": 1.1, "slope_cm-1_per_GPa": 2.2, "kinetic_energy_and_motion": "Zn 54%, Te 33%"}, {"frequency_cm-1": 141, "symmetry": "B2", "allowed_in": "Raman and infrared", "gruneisen_parameter": 1.4, "slope_cm-1_per_GPa": 3.5, "kinetic_energy_and_motion": "Te 68%, Cd 22%"}, {"frequency_cm-1": 149, "symmetry": "A1", "allowed_in": "Raman and infrared", "gruneisen_parameter": 1.6, "slope_cm-1_per_GPa": 4.3, "kinetic_energy_and_motion": "Te 61%, Cd 33%"}, {"frequency_cm-1": 153, "symmetry": "B2", "allowed_in": "Raman and infrared", "gruneisen_parameter": 1.5, "slope_cm-1_per_GPa": 4.2, "kinetic_energy_and_motion": "Te 70%, Cd 17%"}, {"frequency_cm-1": 164, "symmetry": "A1", "allowed_in": "Raman and infrared", "gruneisen_parameter": 1.3, "slope_cm-1_per_GPa": 4.0, "kinetic_energy_and_motion": "Zn 66%, Te 16%"}, {"frequency_cm-1": 169, "symmetry": "B2", "allowed_in": "Raman and infrared", "gruneisen_parameter": 1.4, "slope_cm-1_per_GPa": 4.5, "kinetic_energy_and_motion": "Zn 82%, Te 17%"}, {"frequency_cm-1": 173, "symmetry": "A1", "allowed_in": "Raman and infrared", "gruneisen_parameter": 1.74, "slope_cm-1_per_GPa": 5.6, "kinetic_energy_and_motion": "Zn 67%, Te 33%"}, {"frequency_cm-1": 178, "symmetry": "B2", "allowed_in": "Raman and infrared", "gruneisen_parameter": 1.76, "slope_cm-1_per_GPa": 5.8, "kinetic_energy_and_motion": "Zn 58%, Te 41%"}, {"frequency_cm-1": 178, "symmetry": "B1", "allowed_in": "Raman and infrared", "gruneisen_parameter": 1.95, "slope_cm-1_per_GPa": 6.4, "kinetic_energy_and_motion": "Zn 59%, Te 41%"}, {"frequency_cm-1": 179, "symmetry": "A2", "allowed_in": "Raman", "gruneisen_parameter": 2.05, "slope_cm-1_per_GPa": 6.8, "kinetic_energy_and_motion": "Zn 55%, Te 45%"}, {"frequency_cm-1": 180, "symmetry": "A2", "allowed_in": "Raman", "gruneisen_parameter": 1.86, "slope_cm-1_per_GPa": 6.2, "kinetic_energy_and_motion": "Zn 64%, Te 36%"}, {"frequency_cm-1": 181, "symmetry": "B1", "allowed_in": "Raman and infrared", "gruneisen_parameter": 1.73, "slope_cm-1_per_GPa": 5.8, "kinetic_energy_and_motion": "Zn 65%, Te 34%"}, {"frequency_cm-1": 189, "symmetry": "A1", "allowed_in": "Raman and infrared", "gruneisen_parameter": 1.5, "slope_cm-1_per_GPa": 5.2, "kinetic_energy_and_motion": "Zn 57%, Te 38%"}, {"frequency_cm-1": 190, "symmetry": "A1", "allowed_in": "Raman and infrared", "gruneisen_parameter": 1.75, "slope_cm-1_per_GPa": 6.1, "kinetic_energy_and_motion": "Zn 57%, Te 41%"}, {"frequency_cm-1": 193, "symmetry": "B2", "allowed_in": "Raman and infrared", "gruneisen_parameter": 1.61, "slope_cm-1_per_GPa": 5.8, "kinetic_energy_and_motion": "Zn 72%, Te 28%"}, {"frequency_cm-1": 247, "symmetry": "B1", "allowed_in": "Raman and infrared", "gruneisen_parameter": 1.94, "slope_cm-1_per_GPa": 8.8, "kinetic_energy_and_motion": "S 86%"}, {"frequency_cm-1": 274, "symmetry": "A1", "allowed_in": "Raman and infrared", "gruneisen_parameter": 1.52, "slope_cm-1_per_GPa": 7.7, "kinetic_energy_and_motion": "S 83%, Zn 15%; stretches Zn–S"}, {"frequency_cm-1": 306, "symmetry": "B2", "allowed_in": "Raman and infrared", "gruneisen_parameter": 1.58, "slope_cm-1_per_GPa": 8.9, "kinetic_energy_and_motion": "S 81%, Zn 18%; stretches Zn–S"}], "bulk_modulus_GPa": 54, "percent_change_of_axes_for_1_percent_of_volume": {"a": 0.34, "b": 0.34, "c": 0.32}}, "ground_state": {"method": "r²SCAN+rVV10", "program": "dft", "energy_above_hull_meV_per_atom": 28, "magnetic_order": "none"}, "notes_on_the_results": {"notes": ["A separate calculation of its harmonic spectrum, by frozen waves, found no imaginary mode at its own wavevectors."]}, "run_times": {"this_property": ["r²SCAN+rVV10 relaxation in a fixed cell, 6 runs (10 atoms, 200 k-points): from 12 s (2 steps) to 32 s (4 steps) on 16 vCPUs (AMD EPYC), summing to 2.3 min.", "r²SCAN+rVV10 finite-difference Γ-point phonons with their ground state, 3 runs (10 atoms, 64 k-points): 1.8 to 2.5 min each on 16 vCPUs (Intel Xeon), summing to 6.1 min.", "Together these used 2.2 vCPU-hours."]}}